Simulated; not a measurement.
{"film": "silicon-rich hydrogenated amorphous silicon nitride (SiN:H) with 13% H", "guest": "Y", "charge": "+1", "method": "Plane-wave PAW DFT in our DFT code, at Γ, in fixed periodic cells with one added atom of the guest. Many starts were proposed by a learned potential, and r²SCAN found every structure here, with a cutoff of 330 eV, coarse grids and a held total spin. Energies are single points at those structures, with a free spin and the program's search for lower electronic states, in r²SCAN, r²SCAN+rVV10 and PBEsol at 570 eV, and in HSE06 and DD-PBE0 at 510 eV. (The cutoffs are smooth, and the program's warnings quote their upper ends, 10% higher.) Another method may prefer another site, spin or path than r²SCAN's. DD-PBE0 is PBE0 with 1/ε∞ of exact exchange, here 0.25. A full shell with a wide gap was tested for a magnetic state only in r²SCAN. There is no spin–orbit coupling, and no thermal or zero-point term. A cell's highest filled and lowest empty Kohn–Sham levels are given where they lie at the guest, shifted for its images, which can put them outside the gap.", "cells": "The film is modelled by 5 periodic cells, with no surface, which were chosen from 12 for a low energy and a wide gap. Each was built from chosen groups, with no dangling bond, by Wooten, Winer and Weaire's bond switching on our own rough springs, at a chosen 2.6 g/cm³, so its chemistry is assumed, and a deposited film has more defects. The learned potential PET-MAD-S 1.6 then relaxed each, with or without a brief anneal, and kept whichever of 50 or more local disturbances lowered it, and r²SCAN+rVV10 relaxed it to zero stress. This record uses 2 of them.", "check_against_measurements": "This film and charge haven't been checked. In the method's main check, which it missed, singly charged ions' barriers in SiO₂ and As₂Se₃ were about a quarter too low. Six looser comparisons were from 56% too low to 31% too high, and four disputed or doubtful measurements were missed by factors of 2 to 9.", "known_errors": "Cells' barriers scatter by a median 21% of their mean. A missed chain leaves a barrier too high, and a missed site too low. Searched twice as hard from another seed, 11 barriers under 2.8 eV moved by a mean of 7% (37% at worst). Higher ones are usually too high: 11 moved by a mean of 12% (39% at worst), mostly downwards. The RPA, at r²SCAN's structures, differed from 113 full shells' barriers by a mean of 4%, and VASP's r²SCAN from 14 barriers by 1%. In cells four times as large, 9 barriers at charge +1 moved by a mean of 1.4%, and 3 other saddles weren't found again. Real films have rarer and deeper traps, and other defects, than a few small cells do.", "film_alone": {"atoms_in_a_cell": {"Si": 52, "N": 56, "H": 16}, "density_g_per_cm3": 2.63, "r²SCAN_permittivity_at_Γ_as_a_median_of_three_cells": {"static": 7.06, "optical": 4.07}, "gap_at_Γ_eV": {"r²SCAN": 2.62, "r²SCAN+rVV10": 2.59, "PBEsol": 2.21, "HSE06": 3.29, "DD-PBE0": 4.03}, "flaws_summed_over_these_cells": {"Si with 3 bonds": 2}}, "definitions": "A cell's barrier is the highest top on the lowest chain of hops found that takes the guest from its lowest site to a site at least 10 Å away, and counts from the lowest site. The search, in r²SCAN, pulled the guest from the low sites in many directions, ran elastic bands between some of them, converged the saddles that mattered, and relaxed to both sides of each. The other methods were run only at the first site and r²SCAN's one or two highest tops, so they can miss their own highest. It's that atom's own barrier, with no field and no other defect. The charge is the whole cell's, and the barrier has no correction for its images. The film's strain energy is that of its atoms as they stand, with the guest taken away, over the untouched film. Its lasting change compares the last site with the first, each emptied and relaxed. Two of the film's atoms count as bonded up to 0.33 Å over their covalent radii's sum, unless both are Si, Ge, B or P and they share two or more N, O or C neighbours. A bond is listed as broken or made only if their distance also changes by over 0.5 Å, and a metal's contacts with metals, Si or Ge aren't listed.", "this_charge's_mean_energy_over_the_stablest_at_mid-gap_eV": {"r²SCAN": 0.0, "HSE06": 0.0}, "mean_barrier_eV": {"r²SCAN": 3.53, "r²SCAN+rVV10": 3.55, "PBEsol": 3.06, "HSE06": 3.46, "DD-PBE0": 3.49}, "methods_spread_percent_of_r²SCAN's": 14, "methods_agree_on_the_cells'_order": true, "rates": {"about": "log₁₀ of the rate a second of such a move, from each method's mean barrier, with an assumed prefactor of 10¹³ a second, no field, and the film and the charge unchanged. An error of 0.2 eV is 1.5 powers of ten at 400 °C.", "100 °C": {"r²SCAN": -34.7, "r²SCAN+rVV10": -34.9, "PBEsol": -28.3, "HSE06": -33.7, "DD-PBE0": -34.1, "r²SCAN's_slowest_and_fastest_cells": [-35.8, -33.4]}, "400 °C": {"r²SCAN": -13.4, "r²SCAN+rVV10": -13.6, "PBEsol": -9.9, "HSE06": -12.9, "DD-PBE0": -13.1, "r²SCAN's_slowest_and_fastest_cells": [-14.1, -12.7]}}, "by_cell": {"cell 1": {"search": "10 paths that a learned potential proposed, 476 pulls (92 of them drawing together atoms of the film that had lost a bond) and 16 bands met 235 sites and 56 converged saddles, in 22,344 force calls, of which the last 7,652 gained little or nothing.", "barrier_eV": {"r²SCAN": 3.62, "r²SCAN+rVV10": 3.62, "PBEsol": 3.3, "HSE06": 3.66, "DD-PBE0": 3.68}, "r²SCAN": {"lowest_site": {"film's_bonds_changed": {"broken": {"Si–N": 2, "Si–H": 1}, "made": {"Si–Si": 1, "Si–H": 1}}, "neighbours_Å": "N 2.23, N 2.27, H 2.30, N 2.66, N 2.73", "cell's_moment_μB": 0, "film's_strain_energy_eV": 6.08, "atoms_within_3.6_Å_of_the_guest_xyz": "N 1.73 -1.34 -0.42; N -1.28 -1.18 -1.45; H 1.51 0.10 1.73; N -1.04 0.97 2.25; N 1.78 2.05 0.29; H -0.15 0.84 2.74; N 0.76 -1.88 2.12; H -2.03 1.93 -0.99; Si 2.02 -2.27 0.94; Si 2.42 1.24 1.68; Si -0.68 -1.27 -3.04; N 0.42 1.75 -2.85; N -2.19 -1.55 2.15; Si 2.32 -1.71 -1.97; H -0.50 1.49 -3.20"}, "highest_top": {"distance_from_the_lowest_site_Å": 9.9, "film's_bonds_changed_since_then": {"broken": {"Si–N": 1, "Si–H": 2}, "made": {"Si–H": 2, "Si–N": 1}}, "neighbours_Å": "H 1.96, H 2.16, N 2.26, N 2.31, N 2.81", "cell's_moment_μB": 0, "film's_strain_energy_eV": 6.63, "atoms_within_3.6_Å_of_the_guest_xyz": "H 0.13 -1.80 0.76; H 1.04 1.80 0.58; N 0.27 -1.58 -1.59; N -2.18 0.37 -0.67; N -1.30 -0.63 2.41; Si 1.61 -2.02 1.37; N 2.83 -0.87 1.02; Si -2.68 1.49 0.70; N -1.62 2.00 2.00; H 1.65 0.12 -2.82; Si -1.11 -1.66 -2.64; Si 1.54 2.19 1.99; Si -2.18 1.24 -2.30; N 0.67 1.15 3.14; Si 1.56 -2.68 -1.44; Si 0.02 -1.88 2.89; Si -1.08 0.95 3.27; Si -3.31 -1.15 -0.77"}, "hops": [{"top_eV": 1.82, "neighbours_at_the_top_Å": "H 1.86, N 2.21, H 2.28, N 2.73, N 2.74, N 2.76", "next_site_eV": 0.7, "neighbours_there_Å": "H 2.04, N 2.20, N 2.51, N 2.54, N 2.56, H 2.62, N 2.64", "guest_moves_Å": 0.8, "film's_largest_move_Å": 3.6}, {"top_eV": 2.68, "neighbours_at_the_top_Å": "H 1.98, N 2.14, H 2.35, N 2.47, N 2.58, N 2.71, H 2.72, Si 2.76, N 2.93", "next_site_eV": 1.88, "neighbours_there_Å": "H 1.98, H 2.10, N 2.22, H 2.31, N 2.52, N 2.61", "guest_moves_Å": 3.2, "film's_largest_move_Å": 1.1}, {"top_eV": 2.89, "neighbours_at_the_top_Å": "H 1.99, H 2.08, H 2.16, N 2.36, H 2.50, N 2.77, N 2.79", "next_site_eV": 2.18, "neighbours_there_Å": "H 2.16, H 2.20, H 2.22, N 2.22, H 2.45, N 2.49, N 2.75", "guest_moves_Å": 3.1, "film's_largest_move_Å": 2.9, "lesser_sites_passed": 1}, {"top_eV": 3.44, "neighbours_at_the_top_Å": "H 2.06, N 2.44, N 2.50, N 2.60, H 2.65, N 3.01, N 3.17", "next_site_eV": 2.66, "neighbours_there_Å": "H 2.28, N 2.44, H 2.46, H 2.61, N 2.64, N 2.65, N 2.69, N 2.88", "guest_moves_Å": 4.0, "film's_largest_move_Å": 1.1}, {"top_eV": 2.89, "neighbours_at_the_top_Å": "H 2.04, H 2.05, H 2.21, N 2.25, N 2.96, N 3.00", "next_site_eV": 2.25, "neighbours_there_Å": "H 2.07, H 2.14, N 2.25, H 2.30, N 2.53, N 2.68, N 2.94", "guest_moves_Å": 2.8, "film's_largest_move_Å": 0.5, "lesser_sites_passed": 1}, {"top_eV": 3.62, "neighbours_at_the_top_Å": "H 1.96, H 2.16, N 2.26, N 2.31, N 2.81", "next_site_eV": 2.48, "neighbours_there_Å": "H 2.17, N 2.22, N 2.40, N 2.62, Si 3.06, N 3.08", "guest_moves_Å": 1.8, "film's_largest_move_Å": 3.6}], "film's_bonds_changed_at_the_end": {"broken": {"Si–N": 1, "Si–H": 3}, "made": {"Si–H": 3, "Si–N": 1, "Si–Si": 1}}, "lasting_change_in_the_film_eV": -2.48}}, "cell 2": {"search": "4 paths that a learned potential proposed, 231 pulls (70 of them drawing together atoms of the film that had lost a bond) and 14 bands met 127 sites and 26 converged saddles, in 11,028 force calls, of which the last 7,436 gained little or nothing.", "barrier_eV": {"r²SCAN": 3.44, "r²SCAN+rVV10": 3.47, "PBEsol": 2.82, "HSE06": 3.27, "DD-PBE0": 3.29}, "r²SCAN": {"lowest_site": {"film's_bonds_changed": {"broken": {"N–H": 1}}, "neighbours_Å": "H 1.97, N 2.13, N 2.40, N 2.68, N 2.70, N 2.92", "cell's_moment_μB": 0, "film's_strain_energy_eV": 5.67, "atoms_within_3.6_Å_of_the_guest_xyz": "H -0.88 -0.41 1.72; N 0.89 1.92 -0.26; N -1.31 -0.25 -1.99; N -2.04 1.56 0.78; N -0.98 -2.46 -0.49; Si -0.68 -1.87 -2.11; N 1.04 -1.66 -2.16; Si -2.67 -0.03 1.40; N 0.80 1.16 -2.80; H 2.94 -1.01 0.46; Si 0.97 2.83 1.15; Si 1.15 2.52 -1.79; Si -2.65 -2.01 0.00; N 1.87 1.75 2.15; H 0.29 -0.28 3.32; Si 1.81 -0.24 -2.90; H 2.67 1.31 1.72; Si -0.74 0.76 -3.34; Si -1.29 2.68 1.94"}, "highest_top": {"distance_from_the_lowest_site_Å": 6.4, "film's_bonds_changed_since_then": {"broken": {"Si–N": 1}, "made": {"Si–Si": 1, "N–H": 1}}, "neighbours_Å": "N 2.14, H 2.25, N 2.49, N 2.74, Si 2.76, N 2.98, Si 3.00", "cell's_moment_μB": 0, "lowest_empty_level": {"over_the_film's_valence_edge_eV": 1.83, "share_on_the_guest": 0.34}, "film's_strain_energy_eV": 5.49, "atoms_within_3.6_Å_of_the_guest_xyz": "N 0.57 -1.68 -1.19; H 1.81 0.32 1.30; N -1.45 1.33 1.52; Si 1.99 1.65 0.57; Si -1.12 -2.02 -1.41; N 2.29 1.06 -1.07; Si -0.18 2.53 1.11; N -2.43 1.47 -0.92; Si -2.57 -1.43 0.58; Si -2.90 0.85 0.61; H -1.73 -1.17 -2.49; N -1.67 -1.97 2.03; Si 1.45 -1.38 -2.62; H 0.96 -0.14 -3.25; H 2.05 -0.75 2.82; H -2.95 1.11 -1.72"}, "hops": [{"top_eV": 1.43, "neighbours_at_the_top_Å": "H 2.17, H 2.21, N 2.28, N 2.34, N 2.40", "next_site_eV": 0.15, "neighbours_there_Å": "H 2.00, N 2.18, H 2.36, H 2.42, N 2.46, H 2.66", "guest_moves_Å": 2.3, "film's_largest_move_Å": 2.7, "lesser_sites_passed": 2}, {"top_eV": 3.22, "neighbours_at_the_top_Å": "H 2.07, H 2.16, H 2.28, H 2.45, N 2.56, N 2.64", "next_site_eV": 1.93, "neighbours_there_Å": "N 2.22, H 2.26, H 2.51, N 2.54, N 2.60, H 2.75, N 2.85, N 3.03", "guest_moves_Å": 2.9, "film's_largest_move_Å": 2.4, "lesser_sites_passed": 2}, {"top_eV": 3.44, "neighbours_at_the_top_Å": "N 2.14, H 2.25, N 2.49, N 2.74, Si 2.76, N 2.98, Si 3.00", "next_site_eV": 1.71, "neighbours_there_Å": "N 2.19, H 2.21, H 2.39, N 2.49, H 2.62, N 2.66", "guest_moves_Å": 3.3, "film's_largest_move_Å": 0.5}, {"top_eV": 2.25, "neighbours_at_the_top_Å": "N 2.20, H 2.26, H 2.27, H 2.33, N 2.55", "next_site_eV": 1.67, "neighbours_there_Å": "H 2.27, N 2.31, H 2.36, N 2.65, N 2.71, N 2.79, H 2.81", "guest_moves_Å": 2.7, "film's_largest_move_Å": 1.3, "lesser_sites_passed": 1}, {"top_eV": 2.4, "neighbours_at_the_top_Å": "N 2.21, H 2.35, N 2.45, N 2.46, N 2.66, N 2.73, N 2.77, N 3.18", "next_site_eV": 0.77, "neighbours_there_Å": "H 2.16, H 2.19, N 2.31, N 2.52, Si 2.57, N 2.63, N 3.06, Si 3.19", "guest_moves_Å": 2.3, "film's_largest_move_Å": 1.9, "lesser_sites_passed": 5}, {"top_eV": 1.77, "neighbours_at_the_top_Å": "H 2.20, N 2.23, N 2.25, H 2.38, N 2.47, N 2.49", "next_site_eV": 0.47, "neighbours_there_Å": "N 2.27, N 2.44, N 2.49, N 2.57, N 2.66, N 2.67, N 2.73, N 2.98", "guest_moves_Å": 3.2, "film's_largest_move_Å": 0.7}], "film's_bonds_changed_at_the_end": {"broken": {"Si–N": 1}, "made": {"N–H": 1}}, "lasting_change_in_the_film_eV": -2.3}}}, "run_times": ["further relaxations at one charge, in r²SCAN at the searches' cutoff, in our DFT code, 2 runs (125 atoms): 1,090 to 1,457 s each on 8 vCPUs (AMD EPYC).", "a stretch of the search for hops, in r²SCAN at the searches' cutoff, in our DFT code, 8 runs (125 atoms): 512 to 7,562 s each on 16 vCPUs (AMD EPYC, AMD EPYC 9755, Intel Xeon).", "searches for saddles and their ends with a learned potential, and not DFT, 4 runs (125 atoms): 715 to 829 s each on one shared H100.", "saddles from proposed paths, in r²SCAN at the searches' cutoff, in our DFT code, 2 runs (125 atoms): 1,132 to 4,386 s each on 8 vCPUs (AMD EPYC).", "single points in r²SCAN, with the search for lower states, in our DFT code, 8 runs (124 to 125 atoms): 67 to 1,183 s each on 8 vCPUs (AMD EPYC 9755, Intel Xeon).", "single points in r²SCAN, then r²SCAN+rVV10, then PBEsol, with the search for lower states, in our DFT code, 5 runs (125 atoms): 148 to 432 s each on 8 vCPUs (AMD EPYC 9755, Intel Xeon).", "single points in HSE06, then DD-PBE0, with the search for lower states, in our DFT code, 5 runs (125 atoms): 25 to 44 s each on one H100.", "relaxations of the film with the guest taken out, in r²SCAN at the searches' cutoff, in our DFT code, 2 runs (124 atoms): 573 to 865 s each on 4 vCPUs (AMD EPYC 9755, Intel Xeon).", "bands that could complete a lower chain, in r²SCAN at the searches' cutoff, in our DFT code (125 atoms): 63 s on one H100."]}